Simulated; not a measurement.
{"material": "amorphous Ge₅₀Se₂₉Te₂₁", "family": "infrared chalcogenide glasses", "design": {"base": "Ge", "second": "Se", "second_percent": 29, "third": "Te", "third_percent": 21, "fourth": null, "fourth_percent": 0}, "nominal_atomic_percent": {"Ge": 50.0, "Se": 29.0, "Te": 21.0}, "method": "One cell of this glass, which learned potentials quenched from the melt and DFT then relaxed. One cell's values scatter about the glass's. The melts were cooled under a load, which was chosen to bring six trial glasses near their measured densities. So fast a quench leaves more disorder than a real glass has, and the composition may really crystallise or unmix. The cells were relaxed in r²SCAN+rVV10 at one k-point, without spin, first by VASP and then more tightly by our DFT code, which moved this cell's atoms by up to 0.21 Å. The density, the neighbours, the spectrum and HSE06's levels are our DFT code's, of the cells as it left them. The moduli, the formation energy and any dielectric constant are VASP's, of the cells as VASP had left them. A cell counts as relaxed if no force is over 0.15 eV/Å. A learned potential proposes how the ions follow a strain or a field, and directions in which it slides are pinned. That can leave one cell's modulus a fifth too high. The moduli are Voigt's averages, an upper bound. Neighbours are counted within 0.4 Å of the sum of their covalent radii but not across four-membered rings, and their means are over the atoms. The mean bond length averages each kind of bond's median. The formation energy is from the elements' crystals and molecules, whose runs had their own cutoff and k-meshes, with no correction. The electrons' responses are plain r²SCAN's. The spectrum is our DFT code's, of independent electrons on a 2×2×2 mesh, with the empty bands raised by HSE06's shift. Tauc's line is fitted where α is 100,000 to 400,000 per cm. The index is at 1550 nm, from that spectrum alone. The index leaves out the defects' absorption, below the Tauc gap or under 0.25 eV in r²SCAN. A nearly gapless cell's index can be a fifth from the others'. In plain r²SCAN this cell's gap is 0.26 eV at Γ, but 0.03 eV on the spectrum's mesh, so a gap at Γ overstates its band gap.", "check_against_measurements": {"summary": "Against measurements on chalcogenide films and glasses, this method's mean error, and its root-mean-square error in a change, were: density 3% low and 4% (32 cases, and 1 with no value); Young's modulus 14% low and 20% (32 cases); index 7% high and 11% (18 cases); dielectric constant κ 4% high and 24% (8 cases, and 2 with no value); Tauc gap 22% low and 29% (27 cases). Over amorphous materials of all sorts, they were 1% high and 2% for 50 bond lengths, and 1% high and 13% for 53 coordination numbers. Between like materials the Tauc gap did no better than predicting no change. There were too few cases to judge dielectric constant κ. No formation energy or thermal conductivity was compared. The check didn't have our DFT code's relaxation, spectra and levels, so the errors with those are untested.", "properties": {"density": {"bar": "met", "least_change_taken_as_resolved": "10%"}, "Young's modulus": {"bar": "missed, with an error in a change of 20%, against a bar of 13% and 44% for predicting no change", "least_change_taken_as_resolved": "22%"}, "refractive index": {"bar": "missed, with an error in a change of 11%, against a bar of 3.5% and 22% for predicting no change", "least_change_taken_as_resolved": "13%"}, "mean bond length": {"bar": "missed, with an error in a change of 2.7% among films, against a bar of 2% and 22% for predicting no change", "least_change_taken_as_resolved": "4%"}, "mean coordination number": {"bar": "missed, with an error in a change of 13% (15% among films), against a bar of 10% and 69% for predicting no change", "least_change_taken_as_resolved": "17%"}}, "failed": {"Tauc gap, between like materials": "an error in a change of 29%, against a bar of 9% and 24% for predicting no change"}}, "atoms_in_the_cell": {"Ge": 50, "Se": 29, "Te": 21}, "density_g_per_cm3": 5.179, "youngs_modulus_gpa": null, "mean_coordination": 3.02, "mean_bond_length_angstrom": 2.588, "formation_energy_ev_per_atom": -0.047, "refractive_index": null, "tauc_gap_ev": 0.414, "bulk_modulus_gpa": null, "shear_modulus_gpa": null, "hse06_gap_between_levels_at_gamma_ev": 0.374, "failures": ["It gave no response to a field. As VASP had left it, its gap in r²SCAN is under 0.25 eV, which is too narrow for a finite field."], "structure_from_the_learned_potential": {"cubic_cell_side_angstrom": 14.005, "positions_angstrom": {"Ge": [[11.728, 8.526, 13.534], [1.184, 3.301, 10.181], [1.54, 9.949, 8.793], [7.015, 8.612, 1.147], [5.182, 9.568, 12.243], [1.062, 9.533, 0.775], [7.499, 9.958, 5.137], [8.077, 4.438, 5.137], [2.278, 13.957, 13.02], [13.617, 11.322, 11.736], [5.505, 12.465, 0.586], [2.381, 8.257, 5.699], [3.337, 6.561, 9.793], [2.701, 1.661, 0.722], [13.954, 10.214, 6.669], [6.176, 12.419, 4.622], [2.926, 5.445, 1.114], [9.829, 10.247, 10.705], [11.354, 1.481, 5.426], [10.98, 5.247, 6.594], [5.006, 0.63, 3.992], [12.448, 6.826, 2.737], [0.68, 1.215, 11.627], [0.912, 5.613, 12.751], [1.867, 3.083, 4.589], [2.027, 2.111, 7.0], [4.7, 8.875, 2.077], [10.161, 4.699, 13.836], [10.892, 8.376, 7.718], [5.558, 0.458, 7.627], [1.064, 6.444, 6.902], [5.987, 1.751, 11.471], [7.913, 3.49, 2.79], [6.222, 1.723, 2.138], [9.358, 0.868, 12.129], [13.335, 4.785, 6.216], [8.447, 8.802, 7.275], [8.368, 4.311, 10.88], [10.246, 12.489, 3.56], [2.015, 12.794, 8.8], [13.139, 12.567, 6.2], [6.744, 8.096, 10.646], [7.834, 1.164, 8.546], [4.591, 13.368, 12.351], [6.002, 5.473, 6.4], [3.895, 7.335, 3.951], [9.802, 10.982, 1.474], [9.069, 13.056, 6.769], [8.08, 6.489, 0.043], [11.587, 3.271, 12.221]], "Se": [[9.128, 0.467, 4.475], [5.173, 2.099, 5.848], [2.901, 4.649, 11.479], [1.233, 10.046, 4.639], [12.456, 8.447, 5.91], [9.91, 11.042, 5.501], [11.073, 6.223, 8.736], [10.435, 2.316, 10.343], [4.814, 2.702, 0.427], [6.027, 7.517, 5.032], [8.558, 9.225, 2.893], [3.497, 8.767, 0.004], [9.638, 3.232, 6.694], [6.634, 3.25, 9.356], [1.344, 13.562, 6.461], [0.065, 8.753, 12.655], [3.53, 9.169, 7.555], [13.963, 13.618, 9.984], [7.522, 13.873, 10.652], [7.384, 13.831, 1.213], [11.402, 13.788, 7.457], [6.949, 10.675, 13.701], [7.864, 2.812, 12.881], [6.876, 5.441, 1.918], [5.058, 12.275, 6.806], [12.193, 6.073, 0.348], [9.042, 8.196, 11.622], [13.223, 4.67, 11.098], [4.064, 11.349, 11.112]], "Te": [[12.006, 10.026, 9.351], [7.519, 6.565, 8.335], [12.778, 13.241, 3.707], [13.497, 3.94, 3.774], [0.563, 12.394, 0.164], [10.949, 11.847, 12.432], [7.942, 10.832, 8.973], [13.456, 2.679, 7.684], [0.964, 3.618, 0.727], [12.191, 9.676, 2.007], [4.275, 11.407, 2.853], [3.149, 4.943, 7.564], [10.275, 2.976, 1.846], [1.166, 7.164, 2.353], [3.828, 4.63, 3.598], [2.386, 0.798, 3.209], [12.671, 1.179, 13.357], [9.745, 6.476, 4.689], [0.686, 7.293, 9.353], [3.605, 0.959, 9.414], [6.237, 5.932, 12.195]]}}, "structure_relaxed_by_dft": {"cubic_cell_side_angstrom": 14.023, "positions_angstrom": {"Ge": [[11.799, 8.707, 13.461], [1.186, 3.44, 10.121], [1.501, 9.934, 8.743], [7.026, 8.709, 1.048], [5.019, 9.5, 12.212], [1.297, 9.559, 0.81], [7.594, 10.08, 5.084], [7.995, 4.354, 5.197], [2.369, 0.085, 12.925], [13.805, 11.39, 11.863], [5.278, 12.621, 0.439], [2.354, 8.2, 5.723], [3.294, 6.611, 9.911], [2.759, 1.774, 0.64], [13.894, 10.155, 6.656], [6.071, 12.348, 4.389], [2.977, 5.44, 1.178], [9.827, 10.322, 10.741], [11.263, 1.469, 5.462], [10.941, 5.191, 6.666], [5.013, 0.637, 3.914], [12.425, 6.925, 2.638], [0.716, 1.286, 11.513], [0.925, 5.675, 12.876], [1.859, 3.081, 4.651], [2.0, 1.875, 6.988], [4.731, 8.848, 2.086], [10.204, 4.699, 13.809], [10.856, 8.358, 7.759], [5.653, 0.393, 7.595], [1.079, 6.399, 6.994], [6.088, 1.721, 11.583], [8.042, 3.441, 2.824], [6.29, 1.76, 2.1], [9.473, 0.896, 12.162], [13.332, 4.739, 6.382], [8.397, 8.763, 7.277], [8.338, 4.374, 10.969], [10.264, 12.504, 3.528], [2.117, 12.71, 8.795], [13.117, 12.547, 6.187], [6.821, 8.104, 10.71], [7.858, 1.252, 8.625], [4.511, 13.262, 11.936], [5.879, 5.497, 6.423], [3.904, 7.347, 3.999], [9.798, 10.997, 1.432], [9.067, 13.07, 6.81], [8.275, 6.516, 0.161], [11.629, 3.346, 12.147]], "Se": [[9.087, 0.425, 4.446], [5.187, 2.031, 5.85], [2.899, 4.706, 11.564], [1.178, 9.974, 4.642], [12.404, 8.401, 5.915], [9.946, 11.081, 5.502], [11.043, 6.21, 8.808], [10.455, 2.336, 10.302], [4.856, 2.858, 0.466], [6.012, 7.552, 5.098], [8.578, 9.267, 2.86], [3.538, 8.466, 14.016], [9.591, 3.174, 6.81], [6.54, 3.246, 9.506], [1.393, 13.453, 6.394], [0.195, 8.879, 12.671], [3.513, 9.184, 7.539], [0.058, 13.58, 9.978], [7.652, 13.893, 10.69], [7.289, 13.832, 1.119], [11.408, 13.798, 7.475], [6.703, 10.77, 13.586], [7.918, 2.821, 12.956], [7.121, 5.529, 2.103], [5.232, 12.222, 6.726], [12.195, 6.196, 0.245], [9.104, 8.269, 11.716], [13.309, 4.797, 11.12], [3.428, 11.127, 11.339]], "Te": [[11.973, 10.046, 9.346], [7.433, 6.527, 8.362], [12.797, 13.302, 3.703], [13.527, 3.971, 3.907], [0.693, 12.557, 0.142], [11.085, 11.95, 12.402], [7.922, 10.824, 8.95], [13.531, 2.562, 7.82], [0.939, 3.677, 0.792], [12.229, 9.781, 1.941], [4.074, 11.392, 2.702], [3.038, 4.789, 7.846], [10.39, 2.962, 1.799], [1.142, 7.161, 2.329], [3.867, 4.663, 3.661], [2.391, 0.868, 3.11], [12.761, 1.289, 13.273], [9.69, 6.355, 4.73], [0.619, 7.373, 9.375], [3.703, 0.849, 9.44], [6.355, 5.969, 12.356]]}}, "structure_as_vasp_had_left_it": {"cubic_cell_side_angstrom": 14.037, "positions_angstrom": {"Ge": [[11.83, 8.629, 13.485], [1.178, 3.498, 10.183], [1.469, 9.945, 8.677], [7.051, 8.717, 1.029], [5.029, 9.509, 12.173], [1.329, 9.526, 0.738], [7.603, 10.093, 5.068], [8.009, 4.36, 5.203], [2.338, 0.072, 12.966], [13.758, 11.432, 11.883], [5.293, 12.616, 0.443], [2.335, 8.194, 5.676], [3.259, 6.69, 9.918], [2.73, 1.741, 0.679], [13.887, 10.163, 6.61], [6.073, 12.351, 4.41], [3.146, 5.349, 1.138], [9.842, 10.349, 10.75], [11.309, 1.485, 5.481], [10.955, 5.208, 6.653], [5.019, 0.625, 3.937], [12.528, 6.917, 2.721], [0.698, 1.31, 11.568], [0.76, 5.799, 12.955], [1.863, 3.089, 4.675], [2.011, 1.896, 7.036], [4.749, 8.835, 2.056], [10.167, 4.656, 13.851], [10.845, 8.383, 7.765], [5.665, 0.391, 7.624], [1.082, 6.399, 6.966], [6.076, 1.736, 11.576], [8.041, 3.436, 2.836], [6.297, 1.743, 2.115], [9.457, 0.895, 12.213], [13.343, 4.749, 6.362], [8.388, 8.795, 7.282], [8.362, 4.381, 10.964], [10.302, 12.522, 3.519], [2.165, 12.686, 8.866], [13.147, 12.568, 6.192], [6.881, 8.125, 10.721], [7.887, 1.237, 8.645], [4.495, 13.29, 11.991], [5.879, 5.507, 6.422], [3.91, 7.341, 3.971], [9.86, 11.014, 1.405], [9.09, 13.092, 6.8], [8.268, 6.514, 0.149], [11.62, 3.346, 12.188]], "Se": [[9.121, 0.428, 4.45], [5.226, 2.027, 5.867], [2.811, 4.881, 11.637], [1.124, 9.938, 4.577], [12.38, 8.414, 5.907], [9.963, 11.093, 5.489], [11.031, 6.225, 8.801], [10.461, 2.311, 10.341], [4.843, 2.806, 0.467], [6.013, 7.573, 5.097], [8.603, 9.298, 2.834], [3.586, 8.432, 13.981], [9.618, 3.181, 6.817], [6.574, 3.251, 9.496], [1.402, 13.451, 6.46], [0.217, 8.818, 12.615], [3.489, 9.212, 7.482], [0.085, 13.524, 10.083], [7.644, 13.908, 10.727], [7.303, 13.831, 1.129], [11.437, 13.808, 7.485], [6.716, 10.771, 13.576], [7.912, 2.852, 12.974], [7.115, 5.524, 2.094], [5.24, 12.228, 6.754], [12.164, 6.164, 0.338], [9.165, 8.284, 11.742], [13.259, 4.823, 11.154], [3.418, 11.167, 11.376]], "Te": [[11.982, 10.079, 9.339], [7.422, 6.562, 8.375], [12.838, 13.329, 3.708], [13.541, 3.976, 3.882], [0.654, 12.544, 0.154], [11.065, 12.029, 12.385], [7.919, 10.844, 8.97], [13.54, 2.594, 7.833], [0.988, 3.713, 0.816], [12.285, 9.783, 1.924], [4.085, 11.38, 2.696], [3.058, 4.841, 7.842], [10.381, 2.91, 1.809], [1.219, 7.123, 2.225], [3.902, 4.646, 3.696], [2.386, 0.847, 3.16], [12.766, 1.302, 13.344], [9.711, 6.363, 4.699], [0.584, 7.402, 9.329], [3.704, 0.887, 9.463], [6.358, 5.982, 12.342]]}}, "electronic_dielectric_constant": null, "notes_on_the_results": {"why_null": "Values of refractive_index that aren't known to be sound are left out. Values of youngs_modulus_gpa, bulk_modulus_gpa and shear_modulus_gpa that aren't known to be sound are left out."}, "run_times": ["melt and quench on a learned NEP in LAMMPS, and an anneal on PET-MAD-S 1.6, 6 runs (100 atoms): 1,094 to 1,122 s each on 4 vCPUs (AMD EPYC).", "r²SCAN+rVV10 relaxation in our DFT code, 6 runs (100 atoms): 134 to 399 s each on 8 vCPUs (AMD EPYC, Intel Xeon).", "r²SCAN optical spectrum and HSE06 levels in our DFT code, 6 runs (100 atoms): 137 to 191 s each on 16 vCPUs (AMD EPYC)."]}